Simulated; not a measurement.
{"formula": "RbLaMgS3", "space_group": "Cmcm", "property": "band gap", "method": {"name": "HSE06, without phonons or spin–orbit coupling, but for the values that name the coupling", "program": "dft", "known_error": "In our tests on 150 semiconductors to which it gave 1 to 4 eV, HSE06 missed the measured gap by 0.3 eV on average, and was up to about 1 eV too narrow in ionic ones."}, "notes": ["HSE06's band edges were sought on its k-mesh, at points where the ground state's bands lie at or near their edges, and where its own levels pointed to a narrower gap. So a place that symmetry doesn't fix is usually taken from those bands, and is only rough.", "Coordinates of k are in the reciprocal axes of the conventional cell."], "values": {"band_gap_eV": 3.86, "gap_type": "indirect", "valence_top_at": "near k = (0.23, 0.98, 0)", "conduction_bottom_at": "zone-boundary point k = (0, 1, 0)", "least_direct_gap_eV": 3.98, "least_direct_gap_at": "zone-boundary point k = (0, 1, 0)", "band_gap_with_spin_orbit_eV": 3.85}, "structure": {"cell": {"a": 4.264, "b": 14.328, "c": 11.353}, "sites": [["Rb", "4c", 0, 0.2579, 0.25], ["La", "4a", 0, 0, 0], ["Mg", "4c", 0, 0.5368, 0.25], ["S", "4c", 0, 0.9439, 0.25], ["S", "8f", 0, 0.3766, 0.5693]], "relaxed_in": "r²SCAN+rVV10", "starting_structure": "a calculated one from the Open Quantum Materials Database"}, "ground_state": {"method": "r²SCAN+rVV10", "program": "dft", "energy_above_hull_meV_per_atom": 80, "band_gap_eV": 3.3, "magnetic_order": "none"}, "notes_on_the_results": {"notes": ["The gap with spin–orbit coupling is HSE06's, less the 0.01 eV that the coupling takes from the gap in r²SCAN on this structure."]}, "run_times": {"this_property": ["HSE06 single point with band energies (12 atoms, 20 k-points, bands at 6 k-points): 39 s on 16 vCPUs (Intel Xeon).", "r²SCAN single point, 2 runs (12 atoms): 13 s (24 k-points) and 26 s (108 k-points) on 4 vCPUs (Intel Xeon).", "r²SCAN single point with band energies (12 atoms, 24 k-points, bands at 58 k-points): 9 s on 16 vCPUs (Intel Xeon).", "r²SCAN single point with band energies, 2 runs (12 atoms, 24 k-points, bands at 10 k-points): 15 to 16 s each on 4 vCPUs (Intel Xeon).", "r²SCAN+SOC single point with band energies (12 atoms, 24 k-points, with a search for the band edges over many further k-points): 19 s on 16 vCPUs (Intel Xeon).", "Together these used 23 vCPU-minutes.", "Of these, the runs added for a study of the band edges with spin–orbit coupling (methods run: r²SCAN, r²SCAN+SOC) used 12 vCPU-minutes.", "A calculation may also rest on runs that weren't added for it."]}}